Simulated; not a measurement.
{"material": "amorphous SiO₂/largely crystalline HfO₂ with an oxide layer of 75% Ga and 25% Ti", "family": "dipole layers between amorphous silica and largely crystalline hafnia", "design": {"dopant": "Ga", "codopant": "Ti", "share": 25}, "added_cations_1e14_per_cm2": {"Ga": 5.44, "Ti": 1.81}, "method": "Learned potentials made this structure. NEP89 quenched the two films, and PET-MAD relaxed them, and then, with every mass set to 25 u, melted the middle of the stack at 5000 K, held it at 3200 K for 4.5 ps, cooled it to 1400 K in 9 ps and then to 100 K, and relaxed it. r²SCAN at 500 eV (PAW, Γ point, dipole correction) then relaxed it for up to 12 steps, towards 0.12 eV/Å. Atoms tagged 0 stayed where the potentials put them, and those tagged 2 moved as one body. The undoped stacks' and crystalline oxides' values were calculated beforehand in the DFT code, with the same PAW files. A threshold shift is the vacuum step of a blank, which is the same stack with a layer of HfO₂, less this stack's.", "check_against_measurements": "This method missed its check: for six elements, differences between mean shifts were 0.32 V off, where 0.25 was allowed and predicting no change gives 0.44. That supports a large change's direction, and not its size. The other quantities are unchecked. No measured shift was compared for Ga. Measured with Ti alone, in other stacks: about +0.25 V for 1 nm of its oxide (Maeng et al., Applied Physics Letters 96, 082905, 2010).", "limits": "There is no silicon channel, gate metal or fixed charge, and the layer was put at the interface by hand. The potentials have no explicit long-range electrostatics. PET-MAD's energies favour large dipoles more than r²SCAN's do, so it probably exaggerates differences between layers. The slab's free faces can set its gap. The melt's height is fixed by an assumed volume for each oxide, which the added thickness mostly repeats.", "note": "This is one small glass. Its step scatters from glass to glass by 0.6 to 1.2 V, depending on the layer, so only the mean of many is a prediction. A state's shares are as the DFT code divides it among the atoms, and another division would give other shares.", "zero_of_the_shifts": "The blank only adds HfO₂ to HfO₂, which should shift nothing, yet its vacuum step lies 0.26 ± 0.05 V from that of the stack with no layer, for an unknown cause. So the zero of these shifts is unsure by about that much, and those from the blank were mostly more negative than the measured ones.", "threshold_shift_of_all_cells_V": {"mean": 0.077, "standard_error": 0.066, "cells": 128, "mean_from_the_stack_with_no_layer": 0.342}, "r2SCAN": {"vacuum_step_hafnia_less_silica_eV": -2.052, "slab_gap_eV": 3.739, "highest_filled_state_shares": {"Si": 0.02, "O": 0.96, "Hf": 0.02, "Ga": 0.0, "Ti": 0.0}, "lowest_empty_state_shares": {"Si": 0.0, "O": 0.23, "Hf": 0.1, "Ga": 0.02, "Ti": 0.64}, "threshold_shift_V": 0.526, "largest_force_left_eV_per_angstrom": 0.06, "dopants": {"Ga": {"effective_coordination_number": 4.65, "oxygen_bond_angstrom": 1.9, "share_of_its_oxygens_on_Si": 0.15, "share_of_its_oxygens_on_Hf": 0.75}, "Ti": {"effective_coordination_number": 3.92, "oxygen_bond_angstrom": 1.846, "share_of_its_oxygens_on_Si": 0.33, "share_of_its_oxygens_on_Hf": 0.67}}, "Si_O_Si_bridges": 43, "oxygens_on_one_Si": 10, "O_O_bonds": 0}, "structure_from_the_learned_potentials": {"cell_angstrom": [10.5, 10.5, 29.0], "elements": "Si Si O O Si O Si O Si Si O O O O O O Si O O Si O O Si O O O O O Si O O O O Si O O Si Si O O Si O Si Si O O Si Si O O O O O O Si O O O O O O O Si O O Si O Si Si O O Si O O O Hf Hf O Hf Hf O Hf Hf O O O O O O Hf O O O O O O O O O Hf Hf O O O Hf Hf O O O Hf O O O O Hf O Hf O O Hf Hf O Hf Hf Hf Hf O O O O O Hf O Hf O O O O O Hf O O O Hf O O O Ga O Ga O Ga O O O Ti Ga O O Ga Ga O O O Ti", "tags": "101011110001111000100001101100000001100111100011101010011100011000010001112212221112122122111221222121121112122221211122121121211122221121211122111111111111111111111", "positions_angstrom": [[2.74, 3.209, 13.742], [3.743, 7.962, 6.335], [8.131, 0.556, 17.994], [6.683, 7.696, 8.23], [9.711, 4.894, 10.818], [1.318, 7.855, 9.652], [7.486, 1.224, 14.679], [2.714, 5.612, 9.391], [7.82, 4.75, 7.388], [2.595, 2.684, 7.664], [5.491, 1.182, 6.501], [4.193, 10.144, 12.782], [4.792, 6.15, 12.384], [6.508, 0.416, 13.618], [6.03, 10.234, 10.898], [7.615, 5.301, 8.907], [2.109, 6.927, 8.644], [10.08, 1.79, 8.501], [6.495, 6.858, 10.644], [6.416, 6.373, 9.115], [4.412, 10.348, 8.463], [3.906, 3.559, 7.984], [4.159, 0.345, 6.927], [8.545, 0.145, 15.242], [6.202, 8.437, 12.794], [9.396, 4.462, 7.225], [9.996, 4.958, 12.444], [4.029, 1.252, 10.728], [6.806, 7.455, 6.618], [1.114, 6.364, 7.512], [6.284, 1.548, 8.998], [2.072, 2.208, 9.101], [2.573, 7.153, 5.483], [4.028, 4.717, 9.105], [5.128, 5.672, 8.452], [0.256, 3.898, 10.052], [10.195, 7.925, 9.71], [6.64, 1.864, 7.432], [7.368, 5.939, 6.363], [3.86, 3.274, 14.941], [3.178, 0.626, 11.995], [8.31, 4.087, 10.965], [0.347, 10.339, 11.516], [9.496, 8.738, 6.69], [3.752, 9.564, 6.035], [1.523, 3.654, 6.991], [5.784, 9.985, 12.522], [0.527, 2.325, 9.692], [4.697, 4.205, 10.466], [0.493, 5.216, 5.295], [7.294, 6.117, 13.119], [6.892, 3.44, 7.155], [0.143, 1.373, 10.955], [9.544, 8.254, 8.251], [1.056, 6.641, 5.92], [9.73, 6.448, 10.265], [9.993, 9.235, 10.641], [1.97, 10.203, 11.435], [3.296, 7.754, 7.899], [2.926, 1.389, 6.774], [8.011, 1.134, 7.035], [10.369, 10.1, 13.027], [4.703, 4.545, 12.047], [10.473, 7.84, 5.738], [5.292, 7.533, 6.002], [9.605, 1.288, 7.007], [10.063, 10.273, 6.625], [5.186, 0.586, 9.762], [0.107, 3.94, 6.287], [7.954, 8.522, 6.148], [10.096, 2.412, 5.898], [6.19, 6.94, 12.224], [2.92, 7.677, 17.972], [0.486, 9.257, 20.027], [1.872, 4.02, 21.888], [8.592, 0.519, 23.27], [7.927, 4.012, 12.891], [4.59, 7.524, 21.694], [3.345, 0.521, 23.279], [6.006, 2.27, 22.169], [8.901, 7.708, 14.784], [1.745, 9.283, 18.408], [6.875, 2.163, 18.034], [9.842, 4.023, 21.684], [8.396, 2.34, 19.7], [9.841, 0.522, 21.687], [4.641, 2.274, 23.646], [5.684, 9.258, 20.077], [4.591, 0.524, 21.692], [0.758, 5.771, 22.169], [0.389, 5.895, 16.019], [8.373, 9.307, 19.969], [8.018, 3.915, 17.786], [9.84, 7.522, 21.684], [1.871, 7.523, 21.889], [2.713, 0.608, 18.191], [9.889, 2.273, 23.644], [7.449, 9.272, 23.693], [7.448, 5.767, 23.698], [6.957, 9.357, 18.481], [6.006, 9.271, 22.171], [3.266, 5.544, 16.505], [8.352, 5.93, 19.449], [2.198, 2.271, 23.705], [9.602, 7.575, 19.623], [9.484, 0.614, 19.623], [0.425, 2.263, 19.954], [2.199, 9.272, 23.704], [5.62, 0.39, 18.078], [3.343, 7.521, 23.281], [7.12, 0.521, 21.878], [4.591, 4.028, 21.694], [1.871, 0.521, 21.891], [3.174, 5.782, 19.594], [0.758, 2.27, 22.173], [5.712, 2.327, 19.857], [6.767, 5.664, 18.072], [5.688, 5.665, 19.912], [9.89, 9.267, 23.644], [8.594, 7.517, 23.27], [9.471, 4.121, 19.58], [7.447, 2.268, 23.693], [4.295, 0.517, 19.617], [4.318, 7.512, 19.511], [0.757, 9.27, 22.172], [1.823, 5.727, 17.984], [7.121, 4.021, 21.879], [3.229, 2.216, 20.13], [6.104, 5.614, 15.847], [5.934, 7.574, 18.108], [7.117, 7.519, 21.886], [3.343, 4.021, 23.28], [9.89, 5.768, 23.641], [8.594, 4.018, 23.268], [0.387, 5.758, 20.046], [8.719, 8.612, 17.594], [4.64, 5.772, 23.656], [0.179, 0.324, 17.97], [2.198, 5.772, 23.7], [4.206, 3.961, 19.617], [0.44, 7.44, 18.107], [0.095, 4.232, 17.914], [4.642, 9.273, 23.65], [6.004, 5.768, 22.177], [0.353, 9.052, 15.882], [8.357, 6.244, 16.829], [3.194, 9.259, 19.859], [9.396, 4.654, 16.564], [5.356, 3.998, 17.807], [7.666, 6.33, 14.958], [1.376, 3.927, 14.252], [9.847, 7.491, 16.462], [2.599, 3.748, 18.23], [0.849, 7.09, 13.595], [5.943, 3.792, 12.734], [0.352, 5.46, 14.077], [1.872, 2.166, 18.805], [8.91, 4.772, 14.747], [2.615, 1.731, 13.064], [9.504, 10.201, 16.66], [10.401, 8.644, 14.053], [8.235, 2.296, 13.727], [3.235, 4.159, 12.547], [6.801, 1.983, 15.983], [4.576, 4.514, 16.071]]}, "structure_after_r2SCAN": {"cell_angstrom": [10.5, 10.5, 29.0], "elements": "Si Si O O Si O Si O Si Si O O O O O O Si O O Si O O Si O O O O O Si O O O O Si O O Si Si O O Si O Si Si O O Si Si O O O O O O Si O O O O O O O Si O O Si O Si Si O O Si O O O Hf Hf O Hf Hf O Hf Hf O O O O O O Hf O O O O O O O O O Hf Hf O O O Hf Hf O O O Hf O O O O Hf O Hf O O Hf Hf O Hf Hf Hf Hf O O O O O Hf O Hf O O O O O Hf O O O Hf O O O Ga O Ga O Ga O O O Ti Ga O O Ga Ga O O O Ti", "tags": "101011110001111000100001101100000001100111100011101010011100011000010001112212221112122122111221222121121112122221211122121121211122221121211122111111111111111111111", "positions_angstrom": [[2.683, 3.063, 13.662], [3.743, 7.962, 6.335], [8.062, 0.386, 17.817], [6.683, 7.696, 8.23], [9.696, 4.871, 10.76], [1.306, 7.847, 9.652], [7.468, 1.102, 14.543], [2.718, 5.617, 9.399], [7.82, 4.75, 7.388], [2.595, 2.684, 7.664], [5.491, 1.182, 6.501], [4.136, 10.015, 12.687], [4.76, 6.058, 12.4], [6.428, 0.335, 13.537], [6.016, 10.148, 10.845], [7.615, 5.301, 8.907], [2.109, 6.927, 8.644], [10.08, 1.79, 8.501], [6.448, 6.842, 10.639], [6.416, 6.373, 9.115], [4.412, 10.348, 8.463], [3.906, 3.559, 7.984], [4.159, 0.345, 6.927], [8.504, -0.018, 15.074], [6.155, 8.35, 12.792], [9.396, 4.462, 7.225], [9.963, 4.94, 12.384], [4.065, 1.237, 10.719], [6.806, 7.455, 6.618], [1.114, 6.364, 7.512], [6.284, 1.548, 8.998], [2.072, 2.208, 9.101], [2.573, 7.153, 5.483], [4.028, 4.717, 9.105], [5.128, 5.672, 8.452], [0.271, 3.883, 10.037], [10.185, 7.909, 9.7], [6.64, 1.864, 7.432], [7.368, 5.939, 6.363], [3.798, 3.057, 14.862], [3.164, 0.536, 11.898], [8.318, 4.014, 10.891], [0.373, 10.297, 11.472], [9.496, 8.738, 6.69], [3.752, 9.564, 6.035], [1.523, 3.654, 6.991], [5.732, 9.881, 12.452], [0.532, 2.306, 9.69], [4.695, 4.167, 10.45], [0.493, 5.216, 5.295], [7.286, 6.019, 13.032], [6.892, 3.44, 7.155], [0.154, 1.345, 10.954], [9.544, 8.254, 8.251], [1.056, 6.641, 5.92], [9.711, 6.432, 10.238], [9.961, 9.204, 10.651], [1.981, 10.141, 11.257], [3.296, 7.754, 7.899], [2.926, 1.389, 6.774], [8.011, 1.134, 7.035], [10.531, 10.01, 13.017], [4.68, 4.46, 12.033], [10.473, 7.84, 5.738], [5.292, 7.533, 6.002], [9.605, 1.288, 7.007], [10.063, 10.273, 6.625], [5.203, 0.564, 9.741], [0.107, 3.94, 6.287], [7.954, 8.522, 6.148], [10.096, 2.412, 5.898], [6.146, 6.86, 12.21], [2.859, 7.516, 17.759], [0.393, 9.105, 19.83], [1.763, 3.847, 21.701], [8.483, 0.346, 23.083], [7.911, 3.894, 12.8], [4.481, 7.351, 21.508], [3.236, 0.348, 23.092], [5.897, 2.097, 21.982], [9.033, 7.484, 14.598], [1.662, 9.122, 18.194], [6.817, 2.0, 17.882], [9.734, 3.85, 21.497], [8.313, 2.163, 19.527], [9.733, 0.348, 21.501], [4.532, 2.101, 23.459], [5.59, 9.093, 19.883], [4.482, 0.351, 21.505], [0.65, 5.598, 21.983], [0.379, 5.733, 15.921], [8.271, 9.127, 19.792], [7.959, 3.763, 17.637], [9.731, 7.349, 21.498], [1.762, 7.35, 21.703], [2.637, 0.453, 18.005], [9.78, 2.1, 23.457], [7.34, 9.099, 23.507], [7.34, 5.594, 23.512], [6.878, 9.189, 18.294], [5.897, 9.098, 21.985], [3.258, 5.38, 16.314], [8.264, 5.772, 19.286], [2.09, 2.098, 23.518], [9.515, 7.403, 19.451], [9.404, 0.436, 19.442], [0.345, 2.089, 19.781], [2.091, 9.098, 23.517], [5.557, 0.233, 17.905], [3.235, 7.348, 23.094], [7.012, 0.348, 21.691], [4.482, 3.855, 21.507], [1.762, 0.348, 21.704], [3.095, 5.626, 19.402], [0.649, 2.097, 21.986], [5.618, 2.161, 19.685], [6.698, 5.503, 17.901], [5.602, 5.492, 19.727], [9.781, 9.094, 23.457], [8.486, 7.344, 23.084], [9.388, 3.958, 19.408], [7.339, 2.095, 23.506], [4.205, 0.356, 19.424], [4.232, 7.355, 19.306], [0.648, 9.097, 21.986], [1.786, 5.552, 17.756], [7.012, 3.848, 21.692], [3.134, 2.053, 19.952], [6.101, 5.445, 15.709], [5.872, 7.41, 17.923], [7.009, 7.346, 21.699], [3.235, 3.848, 23.094], [9.781, 5.595, 23.454], [8.485, 3.845, 23.082], [0.279, 5.574, 19.885], [8.675, 8.47, 17.408], [4.532, 5.598, 23.469], [0.113, 0.199, 17.8], [2.089, 5.598, 23.514], [4.118, 3.798, 19.433], [0.391, 7.26, 17.976], [0.037, 4.036, 17.754], [4.534, 9.1, 23.463], [5.895, 5.595, 21.99], [0.374, 8.908, 15.814], [8.338, 6.097, 16.689], [3.101, 9.092, 19.649], [9.353, 4.479, 16.422], [5.295, 3.835, 17.638], [7.684, 6.191, 14.843], [1.314, 3.772, 14.168], [9.838, 7.336, 16.337], [2.527, 3.583, 18.046], [1.007, 6.956, 13.537], [5.919, 3.7, 12.721], [0.37, 5.365, 13.977], [1.783, 2.005, 18.616], [8.886, 4.611, 14.633], [2.546, 1.603, 12.967], [9.453, 10.055, 16.495], [10.539, 8.498, 13.958], [8.229, 2.15, 13.577], [3.213, 4.054, 12.517], [6.793, 1.863, 15.839], [4.567, 4.341, 15.898]]}, "run_times": ["melt and quench of 2 cells with the learned potential PET-MAD, 64 runs (165 atoms): 2,139 to 5,651 s each on 4 vCPUs (AMD EPYC, Intel Xeon).", "r²SCAN relaxation, 128 runs (165 atoms): 107 to 778 s each on 16 vCPUs (AMD EPYC, Intel Xeon).", "HSE06 single point, 4 runs (165 atoms): 545 to 797 s each on 16 vCPUs (AMD EPYC)."]}